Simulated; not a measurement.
{"title": "Selective deposition: binding and first reactions of Ru(EtCp)₂ [bis(ethylcyclopentadienyl)ruthenium] on β-Si₃N₄(0001) with 6.0 Cl and 6.0 NH per nm²", "notation": "A star marks what is bound to the surface. EtCp is ethylcyclopentadienyl.", "series": [{"series": "Selective deposition: Ru(EtCp)₂ [bis(ethylcyclopentadienyl)ruthenium] on each surface", "what_changes": "the surface"}, {"series": "Selective deposition: each precursor on β-Si₃N₄(0001) with 6.0 Cl and 6.0 NH per nm²", "what_changes": "the precursor"}], "method": {"slab": "The slab was cut from the bulk crystal, with five atomic planes. Its lowest layers are held at the bulk's places, and their cut bonds are capped with H. Its top was annealed with the learned potential PET-MAD-S 1.6, and r²SCAN+rVV10 then chose among several forms. For this record DFT relaxed all but the 60 held atoms of the slab's 141 (Si₄₅N₆₀H₂₇Cl₉), in a periodic cell of 13.16 by 13.16 Å at 120° (1.50 nm²) that is 30 Å high.", "dft": "Plane-wave PAW DFT in our DFT code, with a cutoff of 510 eV (around which the plane waves fade out), the Γ point alone, Gaussian smearing of 0.01 eV and a dipole correction. Each gas is one molecule in a box, at the same cutoff. Structures were converged on r²SCAN+rVV10's own forces, to 0.03 eV/Å unless a doubt says otherwise, by our optimiser, in which a learned potential only chooses the next point. Each energy is then a single point with a search for lower electronic states, magnetic ones included. The values in HSE06-D3(BJ), optB88-vdW, rev-vdW-DF2 and ωB97M-V are such single points on r²SCAN+rVV10's structures, and not those methods' own minima or saddles. VASP 6.6.1 repeated r²SCAN+rVV10's single points, with its own PAW datasets and a cutoff of 600 eV.", "search_for_poses": "Poses of the whole molecule were proposed by the learned potential PET-MAD-S 1.6.0 and another learned potential, from 240 starts and by brief heating. DFT relaxed 7 of the lowest. The bound state is the lowest that stayed whole, of those and of the reactions' own starts, and a lower one may exist.", "search_for_reactions": "The sorts of reaction were chosen by rule, from the molecule's groups and the face's sites. Each was searched with the potential PET-MAD (PET-MAD-S 1.6, learned from r²SCAN without spin), with D3(BJ) added, from many docked starts at a few sites of each kind and from the lowest poses, by climbing from half-made bonds and by driving them. A second search with a learned potential proposed further paths. DFT followed the likeliest paths of the likeliest sorts, going by their tops and by how firmly their products are held. A product is its own path's, where one was joined, and a lower one may lie at another site. No barrier was searched for between the gas, the bound state and a path's own start. A lower path, or another reaction altogether, may exist.", "warnings": "The optimiser's points go through the program's interface for dynamics, which can warn of a trajectory's energy whenever the search jumps to an unrelated structure. A real change of electronic state at a given structure shows against its single point, and is then listed as a doubt.", "states": "All of these are r²SCAN+rVV10's, unless a key names another method. An atom's number is its place in the cell, and a bonded neighbour is any atom within about 1.3 times the sum of the covalent radii, which at a saddle can be a mere contact. An imaginary wavenumber is from DFT's curvature along a direction that the optimiser's model gave, so its size is a lower limit. A slab's gap and edges are those of the whole thin slab at its k-points, surface states and underside included, so they aren't the material's own. Where a molecule has no bound empty level, its LUMO is a state of its box. The dipole is the whole cell's, and is positive where its positive end is on top. Positions are those of the molecule and the atoms that hold it, with the vacuum along +z."}, "known_errors": ["This method's transition states missed our check against measurements: r²SCAN+rVV10 put 18 of 19, mostly of small molecules on silicon and metals, lower against the gas than experiments do, and was off by 0.38 eV on average (76% of their mean size, or 3.7 decades in a rate at 250 °C), and rev-vdW-DF2 by 0.30 eV (59%). A second check judged r²SCAN+rVV10's mean errors by pass marks that we fixed beforehand. Its measurements are mostly of small molecules, and its desorptions mostly of weakly bound ones, near 200 K. The 55 free-energy barriers to desorption from metals were 22% off, mostly too high, which passes, but is no better than guessing one value for all (rev-vdW-DF2 was 30% off, mostly too low, and misses). Without Au and Ag r²SCAN+rVV10's error is 32%, which would miss. The 31 on bare oxides and graphite were 18% off, which passes (rev-vdW-DF2 was 29% off, and misses). The 20 prefactors of desorption were 1.5 decades off, mostly too high, which only just passes, but is no better than guessing one value for all. The 16 free-energy barriers to a first reaction on metals were 26% off, mostly too low, which misses (rev-vdW-DF2 was 26% off, mostly too low, and misses). The 14 free-energy barriers to a layer's decomposition on metals were 51% off, mostly too high, which misses, and is no better than guessing one value for all (rev-vdW-DF2 was 50% off, and misses). The worst was four times too high, in a perfect layer that left its fragments no free site, and 3 more layers gave no value. The 10 chances that a precursor reacts at a collision were 4.2 decades off, too high in 8, which misses, and is no better than guessing one value for all (rev-vdW-DF2 was 4.0 decades off, too high in 8, and misses). About half of those references are our estimates from the dose that saturates a face, whereas the calculation is for its best site. The 12 chances that H₂ or CH₄ reacts at a collision with a metal were 1.6 decades off, too high in 12, which passes (rev-vdW-DF2 was 1.0 decades off, too high in 10, and passes). The 43 full layers' densities were 27% off, which misses. On metals the outcome was right for 42 of 43 molecules that react on heating, and 18 of 27 that leave whole, which misses. Another 5 of its slowest cases hadn't ended. No rate was checked for a precursor of Mo, Ru or Hf, on a native oxide, or for any precursor on a layer.", "In r²SCAN+rVV10, 39 bound states moved by 0.02 eV on average (1% of the binding), and by 0.2 eV at most. The tops of 34 fastest reactions moved by 0.11 eV (11% of the barrier): four were lower by 0.1 to 0.5 eV, and three were higher, the worst by 0.8 and 1.2 eV. Once a slower reaction's top fell by 0.5 eV, which made it the fastest. Both searches share their potentials and their rules for sites, so they can miss the same path.", "Outside the rates, energies are electronic ones, extrapolated to no smearing, with no zero-point, thermal or entropy terms and no spin–orbit coupling. They hold for this slab and coverage, and the slab's size wasn't varied for this case.", "The face is one ideal slab, without steps, defects or impurities other than any that its description names, and it carries one such molecule in each cell.", "These are calculated steps on ideal slabs, and no forecast of whether or where a film grows, even where the methods agree. A rule that we built on such steps called 22 of 50 published cases of selective deposition rightly (44%), where always saying “no selectivity” gets 25."], "binding": {"value": {"quantity": "adsorption energy, which is negative where it binds. With its sign turned it's the barrier to desorption, if none lies in the way of adsorption", "eV": {"r²SCAN+rVV10": -0.57, "HSE06-D3(BJ)": -0.68, "optB88-vdW": -0.78, "rev-vdW-DF2": -0.53, "ωB97M-V": -0.67, "r²SCAN+rVV10 in VASP": -0.59}, "agreement": "The slab's 5 methods with dispersion agree on the sign, and span 0.25 eV, or 44% of r²SCAN+rVV10's value."}, "relaxed_poses_above_the_lowest_in_r²SCAN+rVV10_eV": "0.00, 0.01, 0.01, 0.02, 0.03, 0.06, 0.08. These are the relaxations' own energies, before any search for a lower magnetic state.", "held_by": "no bond or hydrogen bond, going by distances", "shortest_distances_Å": {"its H to the face's Cl": 2.8}, "states": {"the surface alone": {"bonded_neighbours_Å": {"Cl133": "Si85 2.07"}, "bader_charges_e": {"Cl133": -0.79}, "gap_eV": {"r²SCAN+rVV10": 4.64, "HSE06-D3(BJ)": 5.04}, "band_edges_from_the_vacuum_eV": {"r²SCAN+rVV10": {"highest_filled": -6.46, "lowest_empty": -1.82}, "HSE06-D3(BJ)": {"highest_filled": -7.08, "lowest_empty": -2.04}}, "dipole_e_Å": -1.1}, "the free molecule": {"bonded_neighbours_Å": {"Ru142": "10 C at 2.18 to 2.19", "H156": "C147 1.08", "H167": "C161 1.09"}, "bader_charges_e": {"Ru142": 0.66, "H156": 0.03, "H167": -0.01}, "homo_lumo_gap_eV": {"r²SCAN+rVV10": 4.27, "HSE06-D3(BJ)": 5.01}}, "the bound molecule": {"bonded_neighbours_Å": {"Cl133": "Si85 2.06", "Ru142": "10 C at 2.17 to 2.19", "H156": "C147 1.08", "H167": "C161 1.09"}, "bader_charges_e": {"Cl133": -0.79, "Ru142": 0.66, "H156": 0.02, "H167": -0.01, "sum over the atoms from the gas": 0.0}, "gap_eV": {"r²SCAN+rVV10": 2.9, "HSE06-D3(BJ)": 3.39}, "dipole_e_Å": -1.09}}, "vibrations": {"method": "r²SCAN+rVV10, harmonic, with imaginary wavenumbers written as negative", "moving_atoms": "C14H18Ru", "zero_point_energy_less_the_reactants_eV": 0.01, "wavenumbers_per_cm": [3229, 3227, 3220, 3220, 3212, 3208, 3205, 3200, 3100, 3098, 3094, 3092, 3061, 3037, 3024, 3022, 3017, 2992, 1503, 1502, 1490, 1487, 1486, 1483, 1472, 1465, 1418, 1415, 1404, 1393, 1392, 1387, 1384, 1372, 1334, 1330, 1288, 1284, 1246, 1243, 1231, 1217, 1093, 1075, 1072, 1070, 1060, 1056, 1052, 1051, 1036, 1026, 990, 977, 918, 906, 894, 884, 868, 854, 849, 840, 829, 824, 808, 801, 789, 780, 679, 633, 610, 606, 604, 597, 483, 472, 432, 417, 388, 375, 357, 326, 273, 252, 235, 208, 192, 158, 146, 93, 78, 69, 60, 51, 48, 32, 23, 18, 13]}, "positions_Å": "Si85 1.54 2.22 12.98; Cl133 2.05 1.34 14.77; Ru142 3.36 1.59 18.69; C143 3.77 -0.40 19.44; C144 3.33 -0.51 18.09; C145 2.15 -1.29 17.58; C146 1.15 -1.66 18.66; C147 4.27 0.20 17.28; C148 5.29 0.74 18.13; C149 4.98 0.37 19.47; H150 3.28 -0.83 20.30; H151 1.66 -0.71 16.79; H152 2.51 -2.21 17.09; H153 1.57 -2.37 19.37; H154 0.26 -2.13 18.22; H155 0.83 -0.78 19.21; H156 4.23 0.30 16.21; H157 6.14 1.33 17.81; H158 5.55 0.62 20.35; C159 2.37 3.29 17.73; C160 1.40 2.55 18.48; C161 0.11 1.99 17.97; C162 -1.00 3.03 17.95; C163 1.82 2.59 19.85; C164 3.03 3.34 19.94; C165 3.37 3.77 18.62; H166 2.34 3.46 16.66; H167 0.26 1.59 16.96; H168 -0.19 1.14 18.59; H169 -0.73 3.88 17.32; H170 -1.19 3.42 18.95; H171 -1.94 2.61 17.57; H172 1.30 2.13 20.68; H173 3.59 3.54 20.84; H174 4.24 4.36 18.35"}, "reactions": [{"sort": "exchange of its EtCp with the face's N–H", "equation": "N–H* + Ru(EtCp)₂ → N–Ru(EtCp)* + EtCpH", "reacting_bonds": {"where_the_product's_search_began": "at an NH bonded to two Si, with that group's own hydrogen", "bonds_to_form": ["H125–C159", "Ru142–N101"], "bonds_to_break": ["N101–H125"], "bonds_free_to_break_or_stay": ["Ru142–C159", "Ru142–C160", "Ru142–C163", "Ru142–C164", "Ru142–C165"]}, "outcome": "No path for this step was found, so the barrier is unknown. The search ended thus: “The search hadn't ended after 540 DFT calculations.” The product is the lowest that a separate search with the potential found, relaxed by DFT.", "doubts": ["Some of these results are doubtful; see the notes after them."], "states": [{"state": "the leaving gas", "is": "a molecule of C₇H₁₀", "lengths_Å": {"H125–C159": 1.1}, "bonded_neighbours_Å": {"H125": "C159 1.10", "C159": "H166 1.10, H125 1.10, C165 1.50, C160 1.50", "C160": "C163 1.35, C161 1.49, C159 1.50", "C163": "H172 1.08, C160 1.35, C164 1.46", "C164": "H173 1.08, C165 1.35, C163 1.46", "C165": "H174 1.08, C164 1.35, C159 1.50"}, "bader_charges_e": {"H125": 0.02, "C159": 0.01, "C160": -0.04, "C163": -0.05, "C164": -0.04, "C165": -0.05}, "homo_lumo_gap_eV": {"r²SCAN+rVV10": 3.97, "HSE06-D3(BJ)": 4.78}}], "notes_on_the_results": {"doubts": ["The surface after the step isn't the equation's product, since Ru142–N101 parted again as it relaxed."]}}], "rates": {"about": "Rates are by transition-state theory, from each named method's energies on r²SCAN+rVV10's structures, with a value for each temperature. The spread is the range of the methods' logarithms. rev-vdW-DF2 and optB88-vdW are close kin, so their agreement shows little. Gases are ideal, with their translation, rigid rotation, symmetry number and spin. Calculated vibrations are r²SCAN+rVV10's harmonic ones, of the whole molecule and of the surface's light atoms that it engages. A small imaginary one counts as real, and any under 50 cm⁻¹ is raised to that. Every site is taken to cover 0.2 nm², to match the calculated one, to ignore its neighbours and to trap each molecule that strikes it while it's empty. Desorption follows from that by detailed balance. “At once” marks a constant over kT/h, about 10¹³ s⁻¹, where this theory fails and no spread is given. A reaction's rate is how fast an unreacted site is converted for good, if that were its only reaction. A product can fall back until its by-product leaves, or until a further step uses it up, which is assumed to take a second. Only the time that a site spends unreacted is counted, so a rate can exceed that step's. The rate includes the wait for a molecule, so it can't exceed the collisions, and methods that all reach that limit may still differ on the barrier. Tunnelling, other conformers and a weakly bound molecule's free gliding are left out, so the spread isn't the whole error. These are single steps on an ideal face, and not rates of growth.", "celsius": [150, 250, 350, 450], "gas_pressure_Pa": 10, "log10_collisions_with_a_site_per_second": [4.2, 4.1, 4.1, 4.1], "the_whole_molecule": {"vibrations": "calculated", "entropy_of_adsorption_J_per_mol_K_at_250_C_and_1_bar": -176, "desorption": {"log10_prefactor_per_second_at_250_C": 17.1, "arrhenius_activation_energy_eV_at_250_C": {"r²SCAN+rVV10": 0.45, "optB88-vdW": 0.67, "HSE06-D3(BJ)": 0.57, "ωB97M-V": 0.56}, "log10_rate_constant_per_second": {"r²SCAN+rVV10": [11.7, 12.7, "at once", "at once"], "rev-vdW-DF2": [12.1, "at once", "at once", "at once"], "optB88-vdW": [9.2, 10.7, 11.7, 12.4], "HSE06-D3(BJ)": [10.3, 11.6, 12.5, 13.1], "ωB97M-V": [10.5, 11.7, 12.6, "at once"], "spread": [2.9, null, null, null]}}, "log10_share_of_sites_taken_if_it_did_not_react": {"r²SCAN+rVV10": [-7.5, -8.6, -9.3, -9.8], "rev-vdW-DF2": [-7.9, -8.9, -9.6, -10.1], "optB88-vdW": [-5.0, -6.6, -7.6, -8.4], "HSE06-D3(BJ)": [-6.1, -7.5, -8.4, -9.0], "ωB97M-V": [-6.3, -7.6, -8.5, -9.1], "spread": [2.9, 2.3, 2.0, 1.7]}}, "reactions": [{"equation": "N–H* + Ru(EtCp)₂ → N–Ru(EtCp)* + EtCpH", "note": "No path was found, so it has no rate."}]}, "notes_on_the_results": {"doubts": ["The crystal's own narrow channels run straight through the slab, to its held back. Its lowest empty level lies at its back."]}, "run_times": ["relaxations with a learned potential, and not DFT, 2 runs (174 atoms): 1 to 54 s each on one shared H100.", "anneals by molecular dynamics, and relaxations with a learned potential, and not DFT (174 atoms): 29 s on one shared H100.", "search for poses with the learned potential PET-MAD-S 1.6.0 and D3 (174 atoms): 2,123 s on 16 vCPUs (Intel Xeon).", "r²SCAN+rVV10 relaxation in our DFT code, with the learned potential PET-MAD choosing the steps, 12 runs (141 to 174 atoms): 44 to 238 s each on 16 vCPUs (AMD EPYC, Intel Xeon).", "r²SCAN+rVV10 single point in our DFT code, with a search for lower electronic states, 7 runs (141 to 174 atoms): 56 to 392 s each on 16 vCPUs (AMD EPYC, Intel Xeon).", "r²SCAN+rVV10 relaxation of a molecule in our DFT code, with the learned potential PET-MAD choosing the steps (33 atoms): 253 s on 16 vCPUs (AMD EPYC).", "r²SCAN+rVV10 single point of a molecule in our DFT code, with a search for lower electronic states (33 atoms): 33 s on 16 vCPUs (AMD EPYC).", "search for the step's paths with the learned potential PET-MAD and D3(BJ) (174 atoms): 15,235 s on 16 vCPUs (AMD EPYC).", "first guesses at the step's saddles with the learned potential PET-MAD and D3(BJ) (174 atoms): 693 s on 16 vCPUs (Intel Xeon).", "searches for saddles and their ends with a learned potential, and not DFT, 2 runs (174 atoms): 49 to 962 s each on one shared H100.", "r²SCAN+rVV10 search for saddles and their ends in our DFT code, with the learned potential PET-MAD choosing the steps (174 atoms): 9,718 s on 32 vCPUs (Intel Xeon).", "search for the lowest product with the learned potential PET-MAD and D3(BJ) (174 atoms): 750 s on 16 vCPUs (AMD EPYC).", "r²SCAN+rVV10 relaxation of a molecule in our DFT code, with the learned potential PET-MAD choosing the steps (17 atoms): 76 s on 8 vCPUs (Intel Xeon).", "r²SCAN+rVV10 single point of a molecule in our DFT code, with a search for lower electronic states (17 atoms): 77 s on 8 vCPUs (Intel Xeon).", "r²SCAN+rVV10 search near a path's top in our DFT code, with the learned potential PET-MAD choosing the steps (174 atoms): 1,424 s on 16 vCPUs (Intel Xeon).", "rev-vdW-DF2 single point in our DFT code, with a search for lower electronic states, 4 runs (141 to 174 atoms): 47 to 209 s each on 16 vCPUs (AMD EPYC, Intel Xeon).", "optB88-vdW single point in our DFT code, with a search for lower electronic states, 4 runs (141 to 174 atoms): 45 to 188 s each on 16 vCPUs (AMD EPYC, Intel Xeon).", "HSE06-D3(BJ) single point in our DFT code, with a search for lower electronic states, 4 runs (141 to 174 atoms): 209 to 712 s each on 16 vCPUs (AMD EPYC, Intel Xeon).", "a run of our DFT code that needed more memory, 2 runs (174 atoms): 1,424 to 1,914 s each on 16 vCPUs (Intel Xeon).", "ωB97M-V single point in our DFT code, with a search for lower electronic states, 2 runs (174 atoms): 739 to 3,687 s each on 32 vCPUs (AMD EPYC, Intel Xeon).", "rev-vdW-DF2 single point of a molecule in our DFT code, with a search for lower electronic states (33 atoms): 31 s on 16 vCPUs (Intel Xeon).", "optB88-vdW single point of a molecule in our DFT code, with a search for lower electronic states (33 atoms): 23 s on 16 vCPUs (AMD EPYC).", "HSE06-D3(BJ) single point of a molecule in our DFT code, with a search for lower electronic states (33 atoms): 11 s on one H200.", "ωB97M-V single point of a molecule in our DFT code, with a search for lower electronic states (33 atoms): 17 s on one H200.", "rev-vdW-DF2 single point of a molecule in our DFT code, with a search for lower electronic states (17 atoms): 27 s on 8 vCPUs (Intel Xeon).", "optB88-vdW single point of a molecule in our DFT code, with a search for lower electronic states (17 atoms): 31 s on 8 vCPUs (Intel Xeon).", "HSE06-D3(BJ) single point of a molecule in our DFT code, with a search for lower electronic states (17 atoms): 37 s on 8 vCPUs (Intel Xeon).", "ωB97M-V single point of a molecule in our DFT code, with a search for lower electronic states (17 atoms): 115 s on 8 vCPUs (Intel Xeon).", "ωB97M-V single point in our DFT code, with a search for lower electronic states, 2 runs (141 to 157 atoms): 725 to 3,361 s each on 16 vCPUs (AMD EPYC, Intel Xeon).", "r²SCAN+rVV10 force constants by finite differences in our DFT code, 8 runs (33 to 174 atoms): 298 to 1,945 s each on 16 vCPUs (AMD EPYC, Intel Xeon)."]}